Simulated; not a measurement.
{"formula": "BaMg4Ag2Au", "space_group": "R-3m", "property": "Bader charges", "method": {"name": "r²SCAN, with Bader's analysis of the density", "program": "our DFT code", "known_error": "In our tests on over 100 crystals, our DFT code's and VASP's mean charges of an element differed by 0.01 e in the median, and by about 0.3 e at most, in perchlorates, where our DFT code's match a calculation with all the electrons."}, "notes": ["Sites are numbered by element in the order of the structure's list, and are given only where an element's atoms differ by 0.05 e or more.", "A Bader charge is not an oxidation state: in a salt it's usually smaller, and in an alloy it also counts how the atoms share the space.", "Our own script averages the atoms' charges, and gives any maximum of the density on a bond between two like atoms of a non-metal or metalloid to those atoms.", "Electrons between the atoms, as in an electride, count as an atom's unless the density has a maximum there.", "The values leave out spin–orbit coupling."], "caution": "The crystal's structure or ground state is in some doubt; see the notes after the results.", "structure": {"cell": {"a": 4.681, "c": 31.014}, "sites": [["Ba", "3a", 0, 0, 0], ["Mg", "6c", 0, 0, 0.1389], ["Mg", "6c", 0, 0, 0.4147], ["Ag", "6c", 0, 0, 0.2395], ["Au", "3b", 0, 0, 0.5]], "relaxed_in": "r²SCAN", "starting_structure": "a calculated one from the Alexandria database"}, "values": {"mean_charges_e": {"Ba": 1.13, "Mg": 1.29, "Ag": -1.84, "Au": -2.63}, "charges_of_unlike_sites_e": {"Mg1": 1.52, "Mg2": 1.07}, "mean_basin_volumes_Å3": {"Ba": 34.3, "Mg": 10.5, "Ag": 40.7, "Au": 38.3}}, "ground_state": {"method": "r²SCAN", "program": "our DFT code", "energy_above_hull_meV_per_atom": 99, "magnetic_order": "ferromagnetic", "kind_of_order_is_decided_in_this_method": false}, "notes_on_the_results": {"notes": ["The remaining notes are on the crystal's structure and ground state.", "The magnetic order is undecided, since no order with opposed spins was tried. DFT often gives a metal weak moments that the real one lacks, so this one's may not be real."]}, "run_times": {"this_property": ["Our DFT code, r²SCAN single point with Bader charges, 2 runs (8 atoms, 578 k-points, spin-polarised): 51 to 62 s each on 16 vCPUs (AMD EPYC)."]}}